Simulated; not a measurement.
{"formula": "Ba3MgPu2O9", "space_group": "P-3m1", "property": "magnetic ordering temperature, exchange couplings and magnons", "method": {"name": "r²SCAN+U (U = 1 eV on Pu) fit to collinear orders' energies, with a classical Monte Carlo", "program": "The DFT code and UppASD 6.0.2", "known_error": "Our tests had too few crystals with such spins to give its error."}, "notes": ["These values belong to the calculated collinear order, which may well not be the real one, and another order would have others.", "The couplings are from the energies of collinear orders, with the relaxed crystal held. 13 runs were made, in cells of up to 30 atoms. The k-meshes have 18 to 36 points. The order's distortion, which is averaged out of the structure, is left out of these runs too. It lowers the calculated order, so the model can understate that order's stability and its ordering temperature.", "The Curie–Weiss temperature is much rougher than an ordering temperature, and can have the wrong sign where couplings compete.", "With the same couplings, quantum spins S would have mean-field and Curie–Weiss temperatures (S + 1)/S times as large as these classical ones.", "With a U the couplings and magnons may still be too strong. Classical spins order too low, which can hide that in the temperature.", "The remaining notes are on the crystal's structure and ground state.", "r²SCAN+U can choose the wrong magnetic order, or give one to a crystal that really has none."], "caution": "The crystal's structure or ground state is in some doubt; see the notes after the results.", "values": {"neel_temperature_K": null}, "structure": {"cell": {"a": 5.997, "c": 7.404}, "sites": [["Ba", "1a", 0, 0, 0], ["Ba", "2d", "1/3", "2/3", 0.3478], ["Mg", "1b", 0, 0, 0.5], ["Pu", "2d", "1/3", "2/3", 0.824], ["O", "3e", 0.5, 0, 0], ["O", "6i", 0.1672, 0.8328, 0.6658]], "relaxed_in": "r²SCAN+U (U = 1 eV on Pu)", "starting_structure": "a calculated one from the Alexandria database"}, "ground_state": {"method": "r²SCAN+U", "program": "dft", "energy_above_hull_meV_per_atom": 0, "magnetic_order": "antiferromagnetic"}, "notes_on_the_results": {"notes": ["Because of the f moments of Pu, none of the figures below is given as a value.", "They are fitted to E = −Σ J e·e over pairs of unit vectors, so a positive J favours parallel spins. There are 6 couplings, out to 8.4 Å, which take in those of longer bonds. Of the couplings, 2 are too small to tell from none, and taken as none. The fit misses the energies by 0.02 meV per spin, where those energies span 21 meV per spin. The spins are Pu 3.0 μB, by the orders' net moments. Spin–orbit coupling is left out, and the functional describes the f moments of Pu badly, so what follows may be far from the truth.", "The chief couplings in meV, each with the first atom's number of such neighbours and how their spins lie: Pu–Pu −7.00 (3 at 4.33 Å, opposed), −0.03 (3 at 5.92 Å, parallel), +0.06 (6 at 6.00 Å, parallel), −0.02 (3 at 7.40 Å, opposed).", "All of one atom's couplings add up to: Pu +21.3 meV. In such a sum each counts as positive where it favours this order. In the model, parallel spins lie 21 meV per spin above this order, with the structure held.", "Cooled in UppASD, the model ends in another collinear order, 0.08 meV per spin below this order. That gain is 0.7% of the cooled state's energy. In that state the Pu–Pu pairs at 5.92 Å that are parallel in this order have a mean cosine of −1.00.", "In a classical Monte Carlo (UppASD) the cooled state orders at 34 K, against 83 K in mean field. That state isn't the collinear order that was calculated, but is nearly level with it and has no net moment either. The Curie–Weiss temperature is −80 K for these classical spins.", "The remaining notes are on the crystal's structure and ground state.", "The ground state's moments on plutonium are the spins alone, without the orbital moments that spin–orbit coupling brings. The real moments on plutonium, and their order, may be quite different, or they may vanish.", "An order of the f orbitals shifts atoms by up to 0.09 Å, which is averaged out in the structure that is given."]}, "run_times": {"this_property": ["r²SCAN+U single point, 6 runs (36 k-points, spin-polarised): from 55 s (15 atoms) to 11 min (30 atoms) on 4 vCPUs (Intel Xeon), summing to 22 min.", "r²SCAN+U single point, 7 runs (30 atoms, spin-polarised): from 42 s (24 k-points) to 1.9 min (18 k-points) on 16 vCPUs (Intel Xeon), summing to 8.5 min.", "UppASD, classical Heisenberg Monte Carlo temperature scan with the model's ground state (4 spins and 30 couplings per cell, supercells of some thousands of spins): 94 s on 16 vCPUs (AMD EPYC).", "Together these used 4.1 vCPU-hours."]}}